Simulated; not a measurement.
{"formula": "Rb4OI2", "space_group": "I4/mmm", "property": "spin–orbit splittings at the band edges", "method": {"name": "r²SCAN with spin–orbit coupling", "program": "dft", "known_error": "In our tests on 11 semiconductors with no atom heavier than tellurium, r²SCAN's split-off energies were typically 5% under the measured ones (in Carrier and Wei, arXiv:cond-mat/0403409), while its gaps are usually too narrow, and its spin splittings have had only one test against measurement (Sakano et al., arXiv:1205.3005)."}, "notes": ["The bands, and so the gap, were made self-consistent with spin–orbit coupling, with no atom moved.", "The crystal has an inversion, which with time reversal keeps every level twofold, so no band's spins are split.", "The remaining notes are on the crystal's structure and ground state.", "The gap in r²SCAN+rVV10 is typically 20 to 30% too narrow, by our tests."], "structure": {"cell": {"a": 5.489, "c": 18.059}, "sites": [["Rb", "4c", 0, 0.5, 0], ["Rb", "4e", 0, 0, 0.1486], ["O", "2a", 0, 0, 0], ["I", "4e", 0, 0, 0.3548]], "relaxed_in": "r²SCAN+rVV10", "starting_structure": "a calculated one from the Materials Project"}, "values": {"r²SCAN_gap_without_the_coupling_eV": 1.3, "r²SCAN_gap_with_the_coupling_eV": 1.3, "valence_top_at": "Γ", "conduction_bottom_at": "Γ", "valence_spin_splitting_meV": 0, "valence_spin_splitting_coefficient_α_eV_Å": 0, "conduction_spin_splitting_meV": 0, "conduction_spin_splitting_coefficient_α_eV_Å": 0}, "ground_state": {"method": "r²SCAN+rVV10", "program": "dft", "energy_above_hull_meV_per_atom": 0, "magnetic_order": "none"}, "notes_on_the_results": {"notes": ["Without the coupling, neither edge is a threefold level that lies clear of the other bands, so no split-off energy is given."]}, "run_times": {"this_property": ["r²SCAN single point, 2 runs (7 atoms): 8 s (36 k-points) and 10 s (147 k-points) on 4 vCPUs (Intel Xeon).", "r²SCAN single point with band energies, 4 runs (7 atoms, 36 k-points): from 7 s (bands at 4 k-points) to 13 s (bands at 49 k-points) on 4 vCPUs (Intel Xeon), summing to 38 s.", "r²SCAN+SOC single point with band energies (7 atoms, 36 k-points, with a search for the band edges over many further k-points): 6 s on 16 vCPUs (AMD EPYC).", "Together these used 5.3 vCPU-minutes."]}}